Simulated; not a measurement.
{"formula": "C15H17NO3", "space_group": "P2_1", "property": "relaxed structure and formation energy", "method": {"name": "r²SCAN+rVV10", "program": "dft", "known_error": "On molecular and organic crystals with hydrogen in our tests, none with a Hubbard U, it put 14 formation energies 0.1 eV per atom below their measured enthalpies, and made volumes 5% too small, on average. Its competing phases and elements may have used any of our builds. Put on one zero, their energies agreed within 0.13 meV per atom in nine of ten, but about one magnetic run in fifty ended in another state."}, "notes": ["The hull is built from a list of measured and predicted phases of these elements, in the same method. Most of those were relaxed by a learned potential and then loosely by DFT, which in a few left the potential's cell as it was.", "The formation energy leaves out zero-point energy, which matters with so much hydrogen.", "The cohesive energy is relative to free atoms, and not to free molecules.", "An organic compound can lie far above the hull and still keep, since its bonds change only over high barriers.", "The groups are judged by their atoms' distances, and leave out bonds to metals.", "A label such as C1 counts that element's sites, in the structure's order.", "The formation energy is relative to graphite, H₂ molecules, O₂ molecules and N₂ molecules.", "Our list of phases has no other structure of this formula, so none was compared.", "In a crystal of molecules, the gap in r²SCAN+rVV10 was typically 35 to 45% narrower than by G₀W₀ in our tests."], "values": {"formation_energy_eV_per_atom": -0.203, "energy_above_hull_meV_per_atom": 178, "cohesive_energy_eV_per_atom": 4.89, "band_gap_eV": 4.44, "gap_is_direct": false, "least_direct_gap_eV": 4.46, "density_g_per_cm3": 1.34, "volume_Å3_per_atom": 8.93, "magnetic_order": "none", "covalent_groups_of_non_metals_per_formula_unit": {"C15H17NO3": 1}, "dimensions_of_bonding": 0, "is_polar": true, "nearest_neighbours_Å": {"C–H": 1.08, "C–O": 1.21, "C–C": 1.39, "C–N": 1.39}, "neighbours": {"C1, C2, C3, C4 and C7": "1 H at 1.08 to 1.09 Å and 2 C at 1.39 to 1.40 Å (C–C–C 120°)", "C5": "3 C (1 at 1.39, 1 at 1.40 and 1 at 1.51 Å)", "C6": "3 H at 1.09 Å and 1 C at 1.53 Å", "C8 and C13": "1 H at 1.08 to 1.09 Å and 3 C at 1.47 to 1.53 Å", "C9 and C12": "2 H at 1.08 to 1.10 Å (106 to 116° apart) and 2 C at 1.48 to 1.53 Å (C–C–C 61 to 110°)", "C10": "1 H at 1.09 Å, 1 N at 1.47 Å and 2 C at 1.51 and 1.53 Å", "C11": "2 H at 1.09 Å (111° apart), 1 O at 1.44 Å and 1 C at 1.53 Å (O–C–C 106°)", "C14": "1 O at 1.22 Å, 1 N at 1.40 Å and 1 C at 1.47 Å", "C15": "2 O at 1.21 and 1.35 Å and 1 N at 1.39 Å", "H1, H2, H3, H4, H5, H6, H7, H8, H9, H10, H11, H12, H13, H14, H15, H16 and H17": "1 C at 1.08 to 1.10 Å", "O1 and O2": "1 C at 1.21 to 1.22 Å", "O3": "2 C at 1.35 and 1.44 Å (110° apart)", "N": "3 C (1 at 1.39, 1 at 1.40 and 1 at 1.47 Å)"}, "lowest_mixture_of_other_formulas": [{"formula": "C", "share_of_atoms": 0.361}, {"formula": "CH4", "space_group": "I-43m", "share_of_atoms": 0.278, "formation_energy_eV_per_atom": -0.258, "structure_is_from": "the Materials Project"}, {"formula": "NH3·H2O", "space_group": "Pbca", "share_of_atoms": 0.194, "formation_energy_eV_per_atom": -0.675}, {"formula": "H2O", "space_group": "R-3", "share_of_atoms": 0.167, "formation_energy_eV_per_atom": -1.067, "structure_is_from": "the Materials Project"}], "energy_above_that_mixture_meV_per_atom": 178}, "structure": {"cell": {"a": 9.989, "b": 5.912, "c": 11.244, "beta": 104.5}, "sites": [["C", "2a", 0.0195, 0, 0.2522], ["C", "2a", 0.0395, 0.2115, 0.3078], ["C", "2a", 0.0592, 0.8005, 0.6374], ["C", "2a", 0.0995, 0.377, 0.7489], ["C", "2a", 0.179, 0.6788, 0.639], ["C", "2a", 0.1892, 0.8138, 0.0058], ["C", "2a", 0.1984, 0.4661, 0.6945], ["C", "2a", 0.2885, 0.4434, 0.0859], ["C", "2a", 0.2947, 0.6942, 0.1085], ["C", "2a", 0.2854, 0.7735, 0.5784], ["C", "2a", 0.2941, 0.6401, 0.4637], ["C", "2a", 0.3775, 0.3364, 0.0145], ["C", "2a", 0.4021, 0.2797, 0.1498], ["C", "2a", 0.4685, 0.8572, 0.7667], ["C", "2a", 0.4859, 0.1607, 0.4142], ["H", "2a", 0.0444, 0.966, 0.5941], ["H", "2a", 0.0963, 0.9333, 0.2084], ["H", "2a", 0.0858, 0.7434, -0.0034], ["H", "2a", 0.1325, 0.3051, 0.3074], ["H", "2a", 0.1164, 0.2121, 0.7924], ["H", "2a", 0.1836, 0.9947, 0.0235], ["H", "2a", 0.1858, 0.3712, 0.0746], ["H", "2a", 0.215, 0.7927, 0.9176], ["H", "2a", 0.2529, 0.4695, 0.4644], ["H", "2a", 0.245, 0.7285, 0.3794], ["H", "2a", 0.2742, 0.7312, 0.1978], ["H", "2a", 0.2659, 0.9526, 0.557], ["H", "2a", 0.2914, 0.3689, 0.6971], ["H", "2a", 0.3393, 0.2023, 0.9497], ["H", "2a", 0.3649, 0.1192, 0.1741], ["H", "2a", 0.3993, 0.7552, 0.1135], ["H", "2a", 0.4552, 0.4453, 0.9921], ["O", "2a", 0.3626, 0.1299, 0.3821], ["O", "2a", 0.3916, 0.0007, 0.7907], ["O", "2a", 0.4398, 0.6188, 0.4703], ["N", "2a", 0.4269, 0.7437, 0.6538]], "relaxed_in": "r²SCAN+rVV10", "before_relaxation": {"source": "a measured one from the Crystallography Open Database", "space_group": "P2_1", "cell": {"a": 10.16, "b": 6.033, "c": 11.43, "beta": 104.66}, "sites": [["C", "2a", 0.0103, 0, 0.2685], ["C", "2a", 0.0326, 0.2046, 0.323], ["C", "2a", 0.0663, 0.8011, 0.6288], ["C", "2a", 0.1099, 0.388, 0.7375], ["C", "2a", 0.1871, 0.6908, 0.6351], ["C", "2a", 0.1874, 0.8076, 0.0095], ["C", "2a", 0.2079, 0.483, 0.6898], ["C", "2a", 0.2878, 0.4446, 0.0856], ["C", "2a", 0.2896, 0.6892, 0.1105], ["C", "2a", 0.2935, 0.7932, 0.5799], ["C", "2a", 0.3049, 0.6726, 0.4644], ["C", "2a", 0.3782, 0.348, 0.0146], ["C", "2a", 0.4035, 0.287, 0.1475], ["C", "2a", 0.4718, 0.8694, 0.7694], ["C", "2a", 0.4802, 0.1859, 0.4093], ["H", "2a", 0.0508, 0.9428, 0.5916], ["H", "2a", 0.0778, 0.9354, 0.235], ["H", "2a", 0.0971, 0.7423, 0.0004], ["H", "2a", 0.1158, 0.2801, 0.3277], ["H", "2a", 0.1248, 0.2461, 0.7745], ["H", "2a", 0.1846, 0.9652, 0.0295], ["H", "2a", 0.1952, 0.3763, 0.0681], ["H", "2a", 0.2147, 0.7915, 0.9336], ["H", "2a", 0.2585, 0.5272, 0.4573], ["H", "2a", 0.2633, 0.7621, 0.3919], ["H", "2a", 0.2667, 0.7159, 0.1885], ["H", "2a", 0.274, 0.9542, 0.563], ["H", "2a", 0.2907, 0.4061, 0.6943], ["H", "2a", 0.3393, 0.2325, 0.9542], ["H", "2a", 0.3748, 0.1343, 0.1645], ["H", "2a", 0.3819, 0.7487, 0.1166], ["H", "2a", 0.4444, 0.4481, 0.9911], ["O", "2a", 0.3597, 0.1589, 0.376], ["O", "2a", 0.3959, 0.0082, 0.7931], ["O", "2a", 0.449, 0.6438, 0.4763], ["N", "2a", 0.4316, 0.7631, 0.656]]}}, "measured": ["Measured at 120 K: a = 10.160 Å, b = 6.033 Å, c = 11.430 Å and β = 104.66° (Journal of the American Chemical Society, 2009; COD 4104236). The relaxed volume is 5.2% smaller. In the measured cell, the relaxed fractional coordinates put every atom but H within 0.24 Å of its measured place, and every H within 0.40 Å. A measured place of H is often rough, above all where it was found with X-rays, which hardly see H and put it too near the atom that it is bonded to."], "notes_on_the_results": {"notes": ["DFT reaches this structure both by itself and after a learned potential has taken the relaxation's first steps. No distortion of lower symmetry was looked for, except any that an order of spins or orbitals brings, so the crystal may be unstable against one.", "Its volume ends 5% smaller than in the measured structure from which it began. The calculation leaves out thermal and zero-point expansion.", "The strongest bonds, judged by their lengths, form separate C₁₅H₁₇O₃N groups, and the shortest contact between those is H–H at 2.11 Å. Between atoms other than H it is C–O at 2.84 Å.", "No moments survive from a start with parallel spins.", "The band gap is indirect, from a point near k = (0.5, 0.3, 0) to Γ. The least direct gap lies at Γ. Here k is in the reciprocal axes of the conventional cell."]}, "run_times": {"relaxation_and_ground_state": ["The learned potential PET-MAD, first guess at the structure, which DFT may not use (72 atoms): 50 s on 4 vCPUs (AMD EPYC).", "r²SCAN+rVV10 single point, 2 runs (72 atoms, 18 k-points, spin-polarised): 17 to 19 s each on 16 vCPUs (AMD EPYC).", "r²SCAN+rVV10 relaxation, 3 runs (72 atoms): from 32 s (12 k-points, 13 steps) to 42 s (18 k-points, 15 steps) on 16 vCPUs (AMD EPYC), summing to 1.8 min.", "r²SCAN+rVV10 single point with band energies, 2 runs (72 atoms, 18 k-points): 23 s (bands at 26 k-points) and 35 s (bands at 47 k-points) on 16 vCPUs (AMD EPYC).", "Together these used 57 vCPU-minutes."]}}